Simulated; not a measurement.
{"formula": "Ca5Rh", "space_group": "Pnma", "property": "plasma frequency and Fermi velocity", "method": {"name": "r²SCAN", "program": "The DFT code and BoltzTraP2 26.3.1", "known_error": "In our tests on 28 metals, its plasma frequencies missed the measured ones by 13% in the median and were mostly too high, most of all in the magnets Fe and FeSn, at 1.7 and 2.6 times the measured."}, "notes": ["BoltzTraP2 interpolated the bands from 2262 irreducible k-points. The sums over the Fermi surface are at 300 K, without spin–orbit coupling. The plasma frequency is Drude's, unscreened. All electrons are taken to have one mean free path λ, which isn't calculated. Correlations that make electrons heavier are left out."], "values": {"plasma_frequency_eV": 2.45, "rms_fermi_velocity_1e5_m_per_s": 3.49, "resistivity_times_mean_free_path_1e-16_ohm_m2": 30.6, "lowest_plasma_frequency_eV": 2.43, "highest_plasma_frequency_eV": 2.46, "resistivity_times_mean_free_path_along_best_axis_1e-16_ohm_m2": 29.2, "resistivity_times_mean_free_path_along_worst_axis_1e-16_ohm_m2": 31.8}, "structure": {"cell": {"a": 7.571, "b": 16.056, "c": 6.785}, "sites": [["Ca", "4c", 0.0887, 0.25, 0.1565], ["Ca", "8d", 0.0363, 0.6463, 0.3221], ["Ca", "8d", 0.1937, 0.5639, 0.8535], ["Rh", "4c", 0.2574, 0.25, 0.5338]], "relaxed_in": "r²SCAN", "starting_structure": "a calculated one from the Materials Project"}, "ground_state": {"method": "r²SCAN", "program": "dft", "energy_above_hull_meV_per_atom": 0, "magnetic_order": "none"}, "notes_on_the_results": {"notes": ["The plasma frequency is 2.46 eV along b, 2.45 along c and 2.43 along a, with a root mean square of 2.45. On their own k-mesh, these sums have 0.65 states per eV and atom at the Fermi level.", "The resistivity times λ is 29.2 × 10⁻¹⁶ Ω m² along c, 31.0 along a and 31.8 along b, with a harmonic mean of 30.6."]}, "run_times": {"this_property": ["r²SCAN single point with band energies, 13 runs (24 atoms, 60 k-points): from 22 s (bands at 27 k-points) to 2.7 min (bands at 754 k-points) on 16 vCPUs (AMD EPYC), summing to 21 min.", "BoltzTraP2, band interpolation and Boltzmann transport, 6 runs (24 atoms): from 2 s (13 bands, 27 irreducible k-points) to 29 s (14 bands, 2,262 irreducible k-points) on 4 vCPUs (Intel Xeon), summing to 44 s.", "Together these used 5.7 vCPU-hours."]}}